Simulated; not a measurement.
{"formula": "Ba4Bi2O", "space_group": "I4mm", "property": "point defect", "of": {"defect": "N on O's site"}, "method": {"name": "r²SCAN+rVV10 supercell at one k-point, searched from several starting structures in PBEsol, relaxed in VASP, given its energies by single points in our DFT code, corrected for its size, and set against HSE06's band edges", "program": "VASP 6.6.1 for the supercells' structures, with our DFT code for their energies, our DFT code for the band edges and the permittivity, and pydefect 0.10.1 for the correction", "known_error": "Twenty-four acceptors' levels were 0.26 eV from measured ones on average, and mostly too deep; formation energies were 0.5 eV off for Schottky and Frenkel pairs, nearly all in halides, and a like calculation of neutral oxygen vacancies was 0.8 eV off. All those tests but the oxygen vacancies' had VASP's energies for the supercells, and not our DFT code's. The cells weren't relaxed again in our DFT code, which would usually change the energies only slightly."}, "notes": ["Charges from +1 to −1 were calculated, in a supercell of 56 atoms whose images lie 10.5 Å apart. There, at one mean-value k-point, away from Γ, VASP relaxed ten defect structures with PBEsol, and then, with r²SCAN+rVV10, the best at each charge that the defect held. A relaxation stops, often at its first step in the second functional, once it is predicted to gain under 4 meV more in the first or 8 meV in the second, and that gain is counted. One that runs out of steps may have up to 50 meV left. The size correction (after Kumagai and Oba) uses a static permittivity of 19 to 24 by axis.", "Only the nearest neighbours are listed, so longer bonds may be left out.", "The remaining notes are on the crystal's structure and ground state.", "The ground state's two gaps alone don't show whether spin–orbit coupling has inverted the bands.", "Without spin–orbit coupling, the gap in r²SCAN+rVV10 of a compound of Pb, Bi or Po can be far wider than the real one, as it is in PbTe and Bi₂Te₃.", "With spin–orbit coupling a gap in r²SCAN+rVV10 is usually too narrow, unless the bands are inverted, so it needn't be nearer the real one than the gap without."], "caution": "Some of these results are doubtful; see the notes after them.", "structure": {"cell": {"a": 5.26, "c": 18.766}, "sites": [["Ba", "2a", 0, 0, 0], ["Ba", "2a", 0, 0, 0.3436], ["Ba", "4b", 0, 0.5, 0.1632], ["Bi", "2a", 0, 0, 0.5276], ["Bi", "2a", 0, 0, 0.8023], ["O", "2a", 0, 0, 0.144]], "relaxed_in": "r²SCAN+rVV10", "starting_structure": "a calculated one from the Materials Project"}, "values": {"host_band_gap_eV": 1.07, "stable_charges": [0, -1], "transition_levels": [{"charges": "0/-1", "above_valence_band_eV": 0.01, "below_conduction_band_eV": 1.06, "kind": "shallow acceptor"}], "formation_energy_with_fermi_level_at_valence_band_top_eV": {"0": 0.8, "-1": 0.81}, "formation_energy_with_fermi_level_in_mid_gap_eV": 0.28, "growth_for_these_energies": {"favours_the_defect": "most", "chemical_potentials_from_elements_at_0_K_eV": {"N": -1.03, "O": -5.25}, "in_equilibrium_with": ["N₂ gas at 1000 K and 1 bar", "solid Ba₃Bi₂ (structure by analogy)", "solid Ba₃BiN from the Materials Project"]}}, "ground_state": {"method": "r²SCAN+rVV10", "program": "our DFT code", "energy_above_hull_meV_per_atom": 0, "magnetic_order": "none"}, "notes_on_the_results": {"notes": ["Aligned by the mean electrostatic potential, HSE06's valence-band top lies 0.18 eV below r²SCAN+rVV10's, and its conduction-band bottom 0.12 eV above r²SCAN+rVV10's, whose gap is 0.78 eV with the supercell's settings. These values leave out spin–orbit coupling, which narrows the ground state's gap by 0.52 eV. Unless it is said below, a deep level stays put while those edges move, so its depth changes by that edge's shift.", "The formation energies and levels are from single points in our DFT code with r²SCAN+rVV10, at the same k-point, on the structures that VASP relaxed: the perfect cell's and the defect's at charges of +1, 0 and −1. The elements' energies are our DFT code's too, as the chemical potentials are. The structures, the spins, the orbitals that decide which states count and the band masses are VASP's. So are r²SCAN's own gap and band edges above.", "The level (0/−1) is shallow: no deeper state of its hole was found by a search that began in PBEsol, and a hydrogen-like model with a calculated band mass of 0.34 free-electron masses binds it by under 0.01 eV.", "At a charge of −1, it has 5 Ba at 2.64 Å, where O had 5 Ba at 2.65 to 2.70 Å.", "With the Fermi level at the valence-band top, the formation energy is 2.19 eV at a charge of +1. By these runs that charge is never stable, and in a larger cell the defect may not keep it.", "N₂ and O₂ are taken as no richer than at 1000 K and 1 bar, and all else is at 0 K. With the Fermi level less than 0.26 eV below the conduction-band bottom its energy is below zero, so it would form until it had pushed the Fermi level back."]}, "run_times": {"this_property": ["Our DFT code, r²SCAN single point, 2 runs (7 atoms): 6 s (36 k-points) and 18 s (147 k-points) on 4 vCPUs (Intel Xeon).", "Our DFT code, r²SCAN single point with band energies, 2 runs (7 atoms, 100 k-points): 8 s (bands at 3 k-points) and 15 s (bands at 59 k-points) on 4 vCPUs.", "Our DFT code, HSE06 single point with band energies (7 atoms, 75 k-points, bands at 1 k-point): 65 s on 16 vCPUs (AMD EPYC).", "Our DFT code, r²SCAN single point with band energies (7 atoms, 64 k-points, bands at 4 k-points): 9 s on 4 vCPUs (AMD EPYC).", "Our DFT code, r²SCAN DFPT Γ-point phonons, permittivity and Born charges with their ground state (7 atoms, 100 k-points, 600-point k-mesh for the density and further k-points of its own for the field's response): 52 s on 16 vCPUs (AMD EPYC).", "pydefect, finite-size charge corrections, 15 runs: 2 to 5 s each on 4 vCPUs (AMD EPYC), summing to 43 s.", "Our DFT code, r²SCAN+rVV10 single point, 4 runs (56 atoms, 1 k-point): from 28 s (charged cell) to 4.0 min (spin-polarised) on 4 vCPUs (Intel Xeon), summing to 5.9 min.", "Our DFT code, r²SCAN+rVV10 single point with band energies (7 atoms, 64 k-points, bands at 4 k-points): 18 s on 4 vCPUs (Intel Xeon).", "Its runs, timed or not, include those on the perfect crystal, and any on an element, but not those behind its hull of competing phases."]}}